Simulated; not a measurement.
{"formula": "MgPt3B", "space_group": "C2", "property": "plasma frequency and Fermi velocity", "method": {"name": "r²SCAN", "program": "The DFT code and BoltzTraP2 26.3.1", "known_error": "In our tests on 28 metals, its plasma frequencies missed the measured ones by 13% in the median and were mostly too high, most of all in the magnets Fe and FeSn, at 1.7 and 2.6 times the measured."}, "notes": ["BoltzTraP2 interpolated the bands from 1109 irreducible k-points. The sums over the Fermi surface are at 300 K, without spin–orbit coupling. The plasma frequency is Drude's, unscreened. All electrons are taken to have one mean free path λ, which isn't calculated. Correlations that make electrons heavier are left out."], "caution": "The crystal's structure or ground state is in some doubt; see the notes after the results.", "structure": {"cell": {"a": 7.861, "b": 7.867, "c": 4.617, "beta": 100.4}, "sites": [["Mg", "2a", 0, 0, 0], ["Mg", "2a", 0, 0.4256, 0], ["Pt", "2b", 0, 0.2542, 0.5], ["Pt", "2b", 0, 0.6206, 0.5], ["Pt", "4c", 0.1858, 0.9347, 0.554], ["Pt", "4c", 0.2091, 0.7068, 0.0532], ["B", "4c", 0.2307, 0.1746, 0.3603]], "relaxed_in": "r²SCAN", "starting_structure": "a calculated one from the Alexandria database"}, "values": {"plasma_frequency_eV": 2.78, "rms_fermi_velocity_1e5_m_per_s": 3.97, "resistivity_times_mean_free_path_1e-16_ohm_m2": 27.2, "lowest_plasma_frequency_eV": 2.39, "highest_plasma_frequency_eV": 3.44, "resistivity_times_mean_free_path_along_best_axis_1e-16_ohm_m2": 18.7, "resistivity_times_mean_free_path_along_worst_axis_1e-16_ohm_m2": 36.9}, "ground_state": {"method": "r²SCAN", "program": "dft", "energy_above_hull_meV_per_atom": 29, "magnetic_order": "none"}, "notes_on_the_results": {"notes": ["The plasma frequency is 3.44 eV at 4° from c and 2.39 across that direction, with a root mean square of 2.78. On their own k-mesh, these sums have 0.26 states per eV and atom at the Fermi level.", "The resistivity times λ is 18.7 × 10⁻¹⁶ Ω m² at 2° from c, 33.6 at 2° from the normal to the bc plane and 36.9 along b, with a harmonic mean of 27.2.", "The remaining notes are on the crystal's structure and ground state.", "Another structure of this formula, one from OQMD in space group R-3m, lies 5 meV per atom below the crystal."]}, "run_times": {"this_property": ["r²SCAN single point with band energies, 5 runs (10 atoms, 320 k-points): from 19 s (bands at 320 k-points) to 42 s (bands at 429 k-points) on 16 vCPUs, summing to 2.5 min.", "BoltzTraP2, band interpolation and Boltzmann transport, 3 runs (10 atoms, 4 bands): from 3 s (160 irreducible k-points) to 6 s (1,109 irreducible k-points) on 4 vCPUs (AMD EPYC), summing to 13 s.", "Together these used 41 vCPU-minutes."]}}